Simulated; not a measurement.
{"formula": "RbKPtP2", "space_group": "Cmcm", "property": "relaxed structure and formation energy", "method": {"name": "r²SCAN+rVV10", "program": "our DFT code"}, "notes": ["A learned potential took the relaxation's first steps, and DFT finished it. No distortion of lower symmetry was looked for, except any that an order of spins or orbitals brings, so the crystal may be unstable against one.", "The values with spin–orbit coupling rest on a further run, with no atom moved. All the others leave it out. In our tests on six compounds, our DFT code and VASP differed by 0.01 eV per atom on average in the coupling's effect on the formation energy.", "The hull is built from a list of measured and predicted phases of these elements, in the same method. Most of those were relaxed by a learned potential and then loosely by DFT, which in a few left the potential's cell as it was.", "In our tests the cohesive energies of 22 transition metals missed by 0.4 eV per atom on average, and a compound carries its elements' errors in proportion.", "The formation energy is relative to bcc Rb, bcc K, fcc Pt and black P (measured enthalpies usually start from red P or else from white P, which lies higher).", "Our list of phases has no other structure of this formula, so none was compared."], "caution": "Some of these results are doubtful; see the notes after them.", "values": {"formation_energy_eV_per_atom": -0.619, "energy_above_hull_meV_per_atom": 32, "cohesive_energy_eV_per_atom": 3.61, "band_gap_eV": 0.66, "gap_is_direct": false, "least_direct_gap_eV": 0.74, "density_g_per_cm3": 4.64, "volume_Å3_per_atom": 27.34, "magnetic_order": "none", "formation_energy_with_spin_orbit_eV_per_atom": -0.604, "band_gap_with_spin_orbit_eV": 0.67, "least_direct_gap_with_spin_orbit_eV": 0.76, "dimensions_of_bonding": 3, "is_polar": false, "nearest_neighbours_Å": {"P–P": 2.18, "Pt–P": 2.41, "K–P": 3.27, "Rb–P": 3.4}, "neighbours": {"Rb": "6 P (2 at 3.40 and 4 at 3.54 Å) and 2 Pt at 3.43 Å", "K": "6 P (2 at 3.27 and 4 at 3.63 Å), 4 Pt at 3.59 Å and 2 K at 3.64 Å", "Pt": "4 P at 2.41 Å and 2 Pt at 2.99 Å [PtP₄, flat, with angles of 54, 126 and 180°]", "P": "1 P at 2.18 Å, 2 Pt at 2.41 Å, 3 K (1 at 3.27 and 2 at 3.63 Å) and 3 Rb (1 at 3.40 and 2 at 3.54 Å)"}, "shortest_distances_of_other_pairs_Å": {"Rb–K": 3.72}, "lowest_mixture_of_other_formulas": [{"formula": "KPtP", "space_group": "P2_13", "share_of_atoms": 0.6, "formation_energy_eV_per_atom": -0.727, "structure_is_from": "Alexandria"}, {"formula": "Rb5P4", "space_group": "C2/m", "share_of_atoms": 0.257, "formation_energy_eV_per_atom": -0.521, "structure_is_by_analogy": true}, {"formula": "Rb2P3", "space_group": "Fmmm", "share_of_atoms": 0.143, "formation_energy_eV_per_atom": -0.567, "structure_is_from": "the Materials Project"}], "energy_above_that_mixture_meV_per_atom": 32}, "structure": {"cell": {"a": 6.199, "b": 14.765, "c": 5.973}, "sites": [["Rb", "4c", 0, 0.2095, 0.25], ["K", "4c", 0, 0.5703, 0.25], ["Pt", "4a", 0, 0, 0], ["P", "8g", 0.176, 0.8957, 0.25]], "relaxed_in": "r²SCAN+rVV10", "before_relaxation": {"source": "a calculated one, made by putting other elements into a structure from the Materials Project or the Crystallography Open Database and relaxing it with the learned potential PET-OMat", "space_group": "Cmcm", "cell": {"a": 6.351, "b": 14.88, "c": 6.162}, "sites": [["Rb", "4c", 0, 0.2119, 0.25], ["K", "4c", 0, 0.5663, 0.25], ["Pt", "4a", 0, 0, 0], ["P", "8g", 0.1708, 0.8972, 0.25]]}}, "notes_on_the_results": {"notes": ["With a gap as narrow as this crystal's, r²SCAN+rVV10 can put the wrong valley lowest, as it does in Ge.", "Through its 4 P, Pt shares edges with 2 Pt. That count leaves out Rb and K.", "No moments survive from a start with parallel spins.", "The band gap is indirect, from the zone-boundary point k = (0.5, 0.5, 0) to a point near k = (0.53, 0.04, 0.32). The least direct gap lies at the zone-boundary point k = (0.5, 0.5, 0). Here k is in the reciprocal axes of the conventional cell.", "At its size, the gap in r²SCAN+rVV10 is typically 20 to 40% too narrow, by our tests, and can be under half the real one."], "on_the_method": {"known_error": "On compounds with a large volume per atom in our tests, it missed measured formation enthalpies by 0.06 eV per atom and volumes by 1.7% on average. Its competing phases and elements may have used any of our builds. Put on one zero, their energies agreed within 0.13 meV per atom in nine of ten, but about one magnetic run in fifty ended in another state."}}, "run_times": {"relaxation_and_ground_state": ["The learned potential PET-MAD, first guess at the structure, which DFT may not use (10 atoms): 11 s on 4 vCPUs (Intel Xeon).", "Our DFT code, r²SCAN+rVV10 single point, 4 runs (10 atoms): from 8 s (48 k-points) to 29 s (160 k-points) on 4 vCPUs, summing to 64 s.", "Our DFT code, r²SCAN+rVV10 relaxation (10 atoms, 80 k-points, 6 steps): 7 s on 16 vCPUs (AMD EPYC).", "Our DFT code, r²SCAN+rVV10 single point with band energies, 2 runs (10 atoms, 96 k-points): 7 s (bands at 98 k-points) and 7 s (bands at 41 k-points) on 16 vCPUs.", "Our DFT code, r²SCAN+rVV10 single point with band energies (10 atoms, 96 k-points, bands at 15 k-points): 10 s on 4 vCPUs (AMD EPYC).", "Our DFT code, r²SCAN+rVV10+SOC single point with band energies (10 atoms, 48 k-points, bands at 13 k-points): 7 s on 16 vCPUs (AMD EPYC).", "Together these used 13 vCPU-minutes."]}}